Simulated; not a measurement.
{"formula": "MnOsSb2O6", "space_group": "P2_1/c", "property": "orbital make-up of the electronic states", "method": {"name": "r²SCAN+U (U = 1.7 eV on Mn), with Löwdin's projections of the states", "program": "our DFT code", "known_error": "In our tests on eleven compounds of Cr to Ni, VASP's U, which acts on other orbitals than our DFT code's, gave the d states 1 to 9 points more of the valence edge, in one made the lowest empty state another band's, and moved the d states' centre up by up to 0.4 eV and the anion's p down by up to 0.6 in the five where those were compared, while another choice of orbitals often changes a share by 10 to 60% of itself."}, "notes": ["Our DFT code projects the states on free atoms' orbitals, made orthogonal by Löwdin's method, and our own script averages over energy, so counts and shares are approximate.", "A shell's centre is the mean energy of the middle 80% of its filled states, over all its element's atoms, and its marks are the means around their 10% and 90% points. Its count includes its share of the bonds, so a formally empty shell has one too.", "What a shell has below the lowest energy that is counted, as in the 2s bands of N, O and F, is left out, so its count can be short.", "Energies are from the valence-band top, and states are counted down to −12 eV, or −17 for Sb 5s. A shell may have gaps between its marks, so its centre is a mean and needn't be a level. Weight in a distant band can pull a mark far out, and the centre too.", "The U lowers the filled states of the shell that it acts on and raises the empty ones, so these figures depend on its size.", "The shares of the highest filled and the lowest empty state are means over any states that are degenerate with them. Those within 0.3 eV can differ, since a flatter band nearby can outweigh that state.", "The rest of the states lies in shells that aren't named, such as most elements' outer s, or in no orbital, as between the atoms. Most metals' empty p shells aren't projected on, so their neighbours' counts and shares take in part of that weight.", "These states are calculated without spin–orbit coupling, which would split Os 5d and Sb 5p.", "The remaining notes are on the crystal's structure and ground state.", "The magnetic orders were compared without spin–orbit coupling, which is strong on Os, and can change which is lowest.", "r²SCAN+U can choose the wrong magnetic order, or give one to a crystal that really has none."], "caution": "The crystal's structure or ground state is in some doubt; see the notes after the results.", "structure": {"cell": {"a": 5.367, "b": 6.067, "c": 9.377, "beta": 125.26}, "sites": [["Mn", "2a", 0, 0, 0], ["Os", "2d", 0.5, 0, 0.5], ["Sb", "4e", 0.2611, 0.028, 0.7418], ["O", "4e", 0.106, 0.045, 0.2577], ["O", "4e", 0.1982, 0.6609, 0.0382], ["O", "4e", 0.4262, 0.2061, 0.0617]], "relaxed_in": "r²SCAN+U (U = 1.7 eV on Mn)", "starting_structure": "a calculated one from the Open Quantum Materials Database"}, "values": {"filled_shells": {"Mn 3d": {"electrons_per_atom": 5.2, "centre_eV": -3.97, "lower_mark_eV": -6.2, "upper_mark_eV": -2.0}, "Os 5d": {"electrons_per_atom": 5.7, "centre_eV": -3.63, "lower_mark_eV": -7.5, "upper_mark_eV": -0.5}, "Sb 5s": {"electrons_per_atom": 1.6, "centre_eV": -7.26, "lower_mark_eV": -10.5, "upper_mark_eV": -1.5}, "Sb 5p": {"electrons_per_atom": 1.5, "centre_eV": -5.33, "lower_mark_eV": -7.6, "upper_mark_eV": -1.2}, "O 2p": {"electrons_per_atom": 5.0, "centre_eV": -5.0, "lower_mark_eV": -7.8, "upper_mark_eV": -2.2}}, "shares_within_0.3_eV_of_the_valence_band_top_percent": {"Os 5d": 60, "O 2p": 24, "Sb 5p": 8, "Sb 5s": 3, "Mn 3d": 2, "the rest": 3}, "shares_within_0.3_eV_of_the_conduction_band_bottom_percent": {"Os 5d": 68, "O 2p": 18, "Sb 5p": 7, "Mn 3d": 1, "the rest": 5}, "shares_of_the_highest_filled_state_percent": {"Os 5d": 53, "O 2p": 31, "Sb 5p": 7, "Sb 5s": 6, "Mn 3d": 2, "the rest": 2}, "shares_of_the_lowest_empty_state_percent": {"Os 5d": 63, "Sb 5p": 11, "O 2p": 10, "Mn 3d": 2, "the rest": 14}, "other_spins_edge_below_the_valence_band_top_eV": 0.41, "other_spins_edge_above_the_conduction_band_bottom_eV": 1.39, "top_and_bottom_have_opposite_spins": false}, "ground_state": {"method": "r²SCAN+U", "program": "our DFT code", "energy_above_hull_meV_per_atom": 277, "magnetic_order": "ferrimagnetic"}, "notes_on_the_results": {"notes": ["The remaining notes are on the crystal's structure and ground state.", "The electrons with a U may settle in several states, and this is the lowest that a search found in this cell.", "The crystal has moments on Os, which has no U, and in our tests on such compounds the gap in r²SCAN+U was typically a third of HSE06's."]}, "run_times": {"this_property": ["Our DFT code, r²SCAN+U single point with density of states (20 atoms, 120 k-points, 792-point k-mesh for the density of states, spin-polarised): 2.9 min on 16 vCPUs (Intel Xeon)."]}}